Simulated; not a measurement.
{"formula": "Rb2KScF6", "space_group": "P2_1/c", "property": "spin–orbit splittings at the band edges", "method": {"name": "r²SCAN with spin–orbit coupling", "program": "dft", "known_error": "In our tests on 11 semiconductors with no atom heavier than tellurium, r²SCAN's split-off energies were typically 5% under the measured ones (in Carrier and Wei, arXiv:cond-mat/0403409), while its gaps are usually too narrow, and its spin splittings have had only one test against measurement (Sakano et al., arXiv:1205.3005)."}, "notes": ["The bands, and so the gap, were made self-consistent with spin–orbit coupling, with no atom moved.", "The crystal has an inversion, which with time reversal keeps every level twofold, so no band's spins are split.", "Coordinates of k are in the reciprocal axes of the conventional cell.", "The remaining notes are on the crystal's structure and ground state.", "The gap of a halide in r²SCAN is typically 25 to 35% too narrow, by our tests."], "structure": {"cell": {"a": 6.345, "b": 6.39, "c": 10.987, "beta": 125.09}, "sites": [["Rb", "4e", 0.2567, 0.0318, 0.7501], ["K", "2a", 0, 0, 0], ["Sc", "2d", 0.5, 0, 0.5], ["F", "4e", 0.2155, 0.0193, 0.2808], ["F", "4e", 0.2785, 0.6863, 0.0318], ["F", "4e", 0.355, 0.2457, 0.0375]], "relaxed_in": "r²SCAN", "starting_structure": "a measured one from the Crystallography Open Database"}, "values": {"r²SCAN_gap_without_the_coupling_eV": 7.61, "r²SCAN_gap_with_the_coupling_eV": 7.61, "valence_top_at": "zone-boundary point k = (0, 0.5, 0.5)", "conduction_bottom_at": "Γ", "valence_spin_splitting_meV": 0, "valence_spin_splitting_coefficient_α_eV_Å": 0, "conduction_spin_splitting_meV": 0, "conduction_spin_splitting_coefficient_α_eV_Å": 0}, "ground_state": {"method": "r²SCAN", "program": "dft", "energy_above_hull_meV_per_atom": 0, "magnetic_order": "none"}, "notes_on_the_results": {"notes": ["Without the coupling, neither edge is a threefold level that lies clear of the other bands, so no split-off energy is given."]}, "run_times": {"this_property": ["r²SCAN+SOC single point with band energies (20 atoms, 24 k-points, with a search for the band edges over many further k-points): 20 s on 16 vCPUs (AMD EPYC)."]}}